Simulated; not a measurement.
{"formula": "Cu4O(PO4)2", "space_group": "P-1", "property": "vacancy", "of": {"defect": "P vacancy", "charge": 0}, "method": {"name": "r²SCAN supercell, relaxed in a fixed cell", "program": "dft", "known_error": "In 25 pure metals the vacancy's energy was 0.3 eV from the measured one on average and up to 1.1 eV off, and five vacancies other than O's in compounds with a gap were 0.2 to 1.1 eV too low; no alloy or metallic compound was checked, and of magnetic compounds only two oxides, whose O vacancies were 0.3 and 0.9 eV too high."}, "notes": ["Only the neutral defect was calculated, though in a crystal with a gap a charged one may cost less.", "An element's sites are numbered in the order in which the structure lists them.", "The remaining notes are on the crystal's structure and ground state.", "r²SCAN can choose the wrong magnetic order, or give one to a crystal that really has none."], "caution": "Some of these results are doubtful; see the notes after them.", "values": {"formation_energy_with_its_atom_put_in_its_element_eV": null, "element_as": null, "change_of_net_moment_muB": null}, "structure": {"cell": {"a": 6.252, "b": 7.567, "c": 8.038, "alpha": 99.77, "beta": 112.16, "gamma": 97.9}, "sites": [["Cu", "2i", 0.0898, 0.3778, 0.2393], ["Cu", "2i", 0.1494, 0.8815, 0.5876], ["Cu", "2i", 0.3434, 0.8253, 0.0635], ["Cu", "2i", 0.3876, 0.6076, 0.7601], ["P", "2i", 0.1281, 0.239, 0.8481], ["P", "2i", 0.5003, 0.284, 0.5777], ["O", "2i", 0.0131, 0.0856, 0.6656], ["O", "2i", 0.0203, 0.7735, 0.0372], ["O", "2i", 0.1488, 0.4296, 0.8065], ["O", "2i", 0.2016, 0.776, 0.7971], ["O", "2i", 0.2476, 0.2925, 0.4628], ["O", "2i", 0.3488, 0.7199, 0.537], ["O", "2i", 0.3715, 0.2078, 0.9704], ["O", "2i", 0.383, 0.5312, 0.2641], ["O", "2i", 0.4914, 0.8756, 0.328]], "relaxed_in": "r²SCAN", "starting_structure": "a measured one from the Crystallography Open Database"}, "ground_state": {"method": "r²SCAN", "program": "dft", "energy_above_hull_meV_per_atom": 11, "magnetic_order": "antiferromagnetic"}, "notes_on_the_results": {"notes": ["Those differ slightly, which adds to the error of any difference between the runs, and can by itself fail a check.", "Its energy isn't settled. The relaxation of its likeliest form didn't finish, and that may lie lower than the rest. In a supercell of 120 atoms that repeats every 10.1 Å, the calculation gave 11.03 eV for the vacancy on P2, against black P (space group Cmce; measured enthalpies usually start from red P or else from white P, which lies higher). The cell's net moment changed by 2.81 μB. A lone vacancy's energy in this crystal may be very different, so nothing here counts as a value. A learned potential (PET-OMat) gave DFT its first guess. 20 further starting structures for DFT had a new bond or two between the vacancy's anions, or one anion moved into the empty site. Those that finished gave no clearly lower form.", "The remaining notes are on the crystal's structure and ground state.", "Without a U, the gap in r²SCAN of a compound with moments on an open d shell can be several times too narrow."]}, "run_times": {"this_property": ["The learned potential PET-OMat, relaxations of a supercell with a vacancy (119 atoms, 2 defect positions): 7.5 min on 16 vCPUs (Intel Xeon).", "r²SCAN relaxation in a fixed cell, with its SCF unconverged, 3 runs (119 atoms, 8 k-points, spin-polarised): from 36 min to 2.3 h (10 steps) on 16 vCPUs (Intel Xeon), summing to 4.5 h.", "r²SCAN relaxation in a fixed cell, unfinished, 3 runs (119 atoms, 8 k-points, spin-polarised): 5.0 to 6.3 h each on 32 vCPUs (Intel Xeon), summing to 16 h.", "r²SCAN relaxation in a fixed cell, 23 runs (8 k-points, spin-polarised): from 4.3 min (119 atoms, 12 steps) to 17 min (119 atoms, 10 steps) on 16 vCPUs, summing to 3.6 h.", "r²SCAN single point, 18 runs (spin-polarised): from 19 s (60 atoms, 16 k-points) to 6.6 min (119 atoms, 18 k-points) on 16 vCPUs (Intel Xeon), summing to 45 min.", "r²SCAN single point, 2 runs (119 atoms, 8 k-points, spin-polarised): 12 to 26 min each on 16 vCPUs (Intel Xeon).", "Together these used 674 vCPU-hours.", "Its runs, timed or not, include those on the perfect crystal, but not any shared ones behind its element's energy."]}}